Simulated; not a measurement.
{"formula": "Y2NiRhO6", "space_group": "P2_1/c", "property": "magnetic ground state among collinear orders", "method": {"name": "r²SCAN+U (U = 2.4 eV on Ni)", "program": "dft", "known_error": "On oxides and halides with a U in our tests, it told rightly whether a magnet has a net moment or is an antiferromagnet in 158 of 184, missed measured ordered moments by 0.3 μB on average, and gave an order to 10 of 11 that really have none. Its competing phases and elements may have used one too. Put on one zero, their energies agreed within 0.13 meV per atom in nine of ten, but about one magnetic run in fifty ended in another state."}, "notes": ["The moments are spins alone, and a site's is that within a sphere whose radius is about 0.4 of its atom's shortest bond. That holds only a third to three quarters of a 4d or 5d ion's spin.", "A label such as O2 counts that element's sites, in the structure's order.", "The polarisation is averaged over about 0.1 eV."], "caution": "Some of these results are doubtful; see the notes after them.", "values": {"magnetic_order": "ferrimagnetic", "kind_of_order_is_decided_in_this_method": false, "net_moment_μB_per_formula_unit": 1.0, "magnetisation_T": 0.1, "site_moments_μB": {"Ni": 1.62, "Rh": -0.43, "O2": -0.04, "O3": -0.04}, "spin_polarisation_at_fermi_level_percent": 100, "whole_band_gap_of_the_insulating_spin_eV": 2.22, "list_of_orders": [{"order": "parallel spins (0.6 μB on Rh)", "energy_meV_per_magnetic_atom": 0}, {"order": "spins opposed in none of the Ni–Rh pairs at 3.77 Å, half at 3.88 Å and all of the Ni–Ni pairs at 5.23 Å", "energy_meV_per_magnetic_atom": 3.3}, {"order": "spins opposed in half of the Ni–Rh pairs at 3.77 Å, none at 3.88 Å and none of the Ni–Ni pairs at 5.23 Å (0.5 μB on Rh)", "energy_meV_per_magnetic_atom": 4.5}, {"order": "the ground state's order (spins opposed in all of the Ni–Rh pairs at 3.77 Å, all at 3.88 Å and none of the Ni–Ni pairs at 5.23 Å)", "energy_meV_per_magnetic_atom": 7.9}]}, "structure": {"cell": {"a": 5.267, "b": 5.665, "c": 9.142, "beta": 124.45}, "sites": [["Y", "4e", 0.2217, 0.0787, 0.7476], ["Ni", "2a", 0, 0, 0], ["Rh", "2d", 0.5, 0, 0.5], ["O", "4e", 0.1252, 0.1923, 0.4406], ["O", "4e", 0.2603, 0.7, 0.4396], ["O", "4e", 0.3729, 0.0414, 0.2523]], "relaxed_in": "r²SCAN+U (U = 2.4 eV on Ni)", "starting_structure": "a calculated one from the Alexandria database"}, "ground_state": {"method": "r²SCAN+U", "program": "dft", "energy_above_hull_meV_per_atom": 16}, "notes_on_the_results": {"notes": ["By their coarse meshes of k-points, the list's energies can be several meV off.", "The magnetic order is undecided, since the lowest states are too close to rank with confidence. One of them has a net moment of 2.0 μB per formula unit, and the values are for another. Spins are opposed in all of the Ni–Rh pairs at 3.77 Å and in all at 3.87 Å. The pairs that O bridges at over 140° are Ni–O–Rh at 3.77 Å (140°) and 3.87 Å (143°), all opposed.", "This is the lowest state found from 22 collinear starts. The list's distances and energies, per Ni or Rh atom, are from rougher runs with fewer k-points, on the structure relaxed from parallel spins. With the two compared states relaxed and with the full k-points, this state lies 17.9 meV per Ni or Rh atom below parallel spins. The list leaves out further states, from +4.6 up.", "This order ends lower than in the list, after a relaxation that strains the crystal by up to 1.4% and shifts atoms by up to 0.04 Å.", "The electrons with a U may settle in several states, and this is the lowest that a search found in this cell.", "It is a half-metal, with its gap in the minority spin.", "The crystal comes out as a metal with its U, which suits insulators: a U favours moments, and an order of charges or orbitals that would open a gap can be missed.", "The ground state leaves out spin–orbit coupling, which is strong on Rh, and can change or remove the moments, and with them the order and any gap."]}}